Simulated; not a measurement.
{"formula": "Y3InGa3", "space_group": "C2/m", "property": "magnetic ground state among collinear orders", "method": {"name": "r²SCAN", "program": "dft", "known_error": "On metals with no moment on V to Ni or in an f shell in our tests, it told rightly whether a magnet has a net moment or is an antiferromagnet in 4 of 7, gave moments to 7 of 18 that have no magnetic order, and made weak magnets' moments several times too large. Its competing phases and elements may have used any of our builds. Put on one zero, their energies agreed within 0.13 meV per atom in nine of ten, but about one magnetic run in fifty ended in another state."}, "notes": ["The moments are spins alone, and a site's is that within a sphere whose radius is about 0.4 of its atom's shortest bond.", "A label such as Y1 counts that element's sites, in the structure's order."], "caution": "Some of these results are doubtful; see the notes after them.", "structure": {"cell": {"a": 11.108, "b": 4.394, "c": 14.24, "beta": 109.79}, "sites": [["Y", "4i", 0.0132, 0, 0.3697], ["Y", "4i", 0.1071, 0, 0.9249], ["Y", "4i", 0.2357, 0, 0.2194], ["In", "4i", 0.2674, 0, 0.6057], ["Ga", "4i", 0.3811, 0, 0.4512], ["Ga", "4i", 0.3921, 0, 0.9267], ["Ga", "4i", 0.4809, 0, 0.7793]], "relaxed_in": "r²SCAN", "starting_structure": "a calculated one from the Alexandria database"}, "values": {"magnetic_order": "antiferromagnetic", "kind_of_order_is_decided_in_this_method": false, "net_moment_μB_per_formula_unit": 0.0, "site_moments_μB": {"Y1": [0.15, -0.15], "Y2": [0.04, -0.04], "Y3": [0.14, -0.14], "Ga2": [0.01, -0.01], "Ga3": [0.01, -0.01]}, "list_of_orders": [{"order": "spins opposed in all of the Y1–Y1 pairs at 3.82 Å and all of the Y3–Y3 pairs at 6.66 Å", "energy_meV_per_magnetic_atom": -0.8}, {"order": "parallel spins", "energy_meV_per_magnetic_atom": 0}, {"order": "the ground state's order (spins opposed in none of the Y1–Y1 pairs at 3.82 Å and all of the Y3–Y3 pairs at 6.66 Å)", "energy_meV_per_magnetic_atom": 0.1}, {"order": "spins opposed in all of the Y2–Y3 pairs at 3.66 Å, all of the Y1–Y1 pairs at 3.82 Å and all of the Y3–Y3 pairs at 6.66 Å", "energy_meV_per_magnetic_atom": 8.2}]}, "ground_state": {"method": "r²SCAN", "program": "dft", "energy_above_hull_meV_per_atom": 53}, "notes_on_the_results": {"notes": ["By their coarse meshes of k-points, the list's energies can be several meV off.", "The magnetic order is undecided, since the lowest states are too close to rank with confidence. One of them has a net moment of 1.1 μB per formula unit, and the values are for another. Spins are parallel out to 5.98 Å, and opposed in all of the Y3–Y3 pairs at 6.66 Å and in all at 6.73 Å. Each spin is spread over several atoms or lies between them. The spin density's absolute value adds up to 1.08 μB per formula unit, and the moments within atomic spheres, without their signs, to 0.35. The state that counts as parallel spins has a net moment of 1.14 μB per formula unit. DFT often gives a metal weak moments that the real one lacks, so this one's may not be real.", "This is the lowest state found from 25 collinear starts. The list's distances and energies, per magnetic atom, are from rougher runs with fewer k-points, on the structure relaxed from parallel spins. With the two compared states relaxed and with the full k-points, this state lies 2.2 meV per magnetic atom below parallel spins. The list leaves out the starts that lost their opposed spins, or that were compared only on other k-points, and some higher states. With the full k-points, the start that is lowest in the list ends 3.6 meV per magnetic atom above this order, before either is relaxed. On the structure relaxed from parallel spins, this order lies 1.7 meV per magnetic atom below them with the full k-points, and 1.5 below them with a finer mesh. The atoms that count as magnetic here are 2/3 of the Y."]}}